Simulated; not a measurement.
{"formula": "BaCu3Ga2", "space_group": "C2/m", "property": "relaxed structure and formation energy", "method": {"name": "r²SCAN", "program": "dft", "known_error": "On alloys and other crystals with few anions or none in our tests, it missed measured formation enthalpies by 0.05 eV per atom and volumes by 1.5% on average. Its competing phases and elements may have used any of our builds. Put on one zero, their energies agreed within 0.13 meV per atom in nine of ten, but about one magnetic run in fifty ended in another state."}, "notes": ["The hull is built from a list of measured and predicted phases of these elements, in the same method. Most of those were relaxed by a learned potential and then loosely by DFT, which in a few left the potential's cell as it was.", "In our tests the cohesive energies of 22 transition metals missed by 0.4 eV per atom on average, and a compound carries its elements' errors in proportion.", "The states at the Fermi level are averaged over about 0.1 eV.", "A label such as Cu1 counts that element's sites, in the structure's order.", "The formation energy is relative to bcc Ba, fcc Cu and α-Ga."], "values": {"formation_energy_eV_per_atom": -0.223, "energy_above_hull_meV_per_atom": 65, "cohesive_energy_eV_per_atom": 3.46, "band_gap_eV": 0.0, "states_at_fermi_level_per_eV_per_atom": 0.49, "unenhanced_sommerfeld_coefficient_mJ_per_K2_per_mol_of_atoms": 1.15, "density_g_per_cm3": 6.46, "volume_Å3_per_atom": 20.03, "magnetic_order": "none", "dimensions_of_bonding": 3, "is_polar": false, "nearest_neighbours_Å": {"Cu–Cu": 2.39, "Cu–Ga": 2.44, "Ba–Cu": 3.15}, "neighbours": {"Ba": "8 Cu at 3.15 to 4.05 Å and 8 Ga at 3.41 to 4.09 Å", "Cu1": "3 Cu (1 at 2.39 and 2 at 2.51 Å), 4 Ga (2 at 2.44, 1 at 2.60 and 1 at 2.61 Å) and 1 Ba at 3.15 Å [2 more Cu at 3.00 Å]", "Cu2": "4 Ga (1 at 2.46, 1 at 2.51 and 2 at 2.53 Å), 3 Cu (1 at 2.55 and 2 at 2.57 Å) and 3 Ba (1 at 3.25 and 2 at 3.42 Å)", "Cu3": "4 Ga (2 at 2.46, 1 at 2.51 and 1 at 2.68 Å), 4 Cu (2 at 2.51, 1 at 2.55 and 1 at 2.63 Å) and 1 Ba at 3.78 Å [2 more Cu at 3.00 Å]", "Ga1": "7 Cu at 2.46 to 2.61 Å, 2 Ga at 3.34 Å and 4 Ba (2 at 3.67, 1 at 3.83 and 1 at 4.09 Å)", "Ga2": "5 Cu (2 at 2.44, 2 at 2.51 and 1 at 2.68 Å), 3 Ga (2 at 3.34 and 1 at 3.60 Å) and 4 Ba (2 at 3.41 and 2 at 3.63 Å)"}, "lowest_mixture_of_other_formulas": [{"formula": "BaGa2", "space_group": "P6/mmm", "share_of_atoms": 0.5, "formation_energy_eV_per_atom": -0.577, "structure_is_from": "the Materials Project"}, {"formula": "Cu", "share_of_atoms": 0.5}], "energy_above_that_mixture_meV_per_atom": 65}, "structure": {"cell": {"a": 15.927, "b": 4.24, "c": 7.91, "beta": 115.86}, "sites": [["Ba", "4i", 0.1493, 0, 0.0953], ["Cu", "4i", 0.0151, 0, 0.6621], ["Cu", "4i", 0.3003, 0, 0.5344], ["Cu", "4i", 0.4114, 0, 0.3799], ["Ga", "4i", 0.1588, 0, 0.5872], ["Ga", "4i", 0.4714, 0, 0.7531]], "relaxed_in": "r²SCAN", "before_relaxation": {"source": "a calculated one from the Alexandria database", "space_group": "C2/m", "cell": {"a": 16.076, "b": 4.296, "c": 7.605, "beta": 113.9}, "sites": [["Ba", "4i", 0.1567, 0, 0.0889], ["Cu", "4i", 0.0023, 0, 0.66], ["Cu", "4i", 0.304, 0, 0.5414], ["Cu", "4i", 0.4151, 0, 0.3777], ["Ga", "4i", 0.1614, 0, 0.6036], ["Ga", "4i", 0.4735, 0, 0.7865]]}}, "notes_on_the_results": {"notes": ["DFT reaches this structure both by itself and after a learned potential has taken the relaxation's first steps. No distortion of lower symmetry was looked for, except any that an order of spins or orbitals brings, so the crystal may be unstable against one.", "Another structure of this formula, one from Alexandria in space group Cmcm, lies 24 meV per atom below the crystal. That structure has a formation energy of −0.247 eV per atom and 18.4 Å³ per atom, and is listed with 12 atoms in its primitive cell. On its own mesh of k-points, that structure's gap is zero in r²SCAN.", "No lower state came from starting with parallel spins."]}, "run_times": {"relaxation_and_ground_state": ["The learned potential PET-MAD, first guess at the structure, which DFT may not use (12 atoms): 15 s on 4 vCPUs (AMD EPYC).", "r²SCAN single point, 3 runs (12 atoms): from 22 s (135 k-points, light settings) to 41 s (48 k-points, spin-polarised) on 4 vCPUs (Intel Xeon), summing to 92 s.", "r²SCAN single point, 3 runs (12 atoms): from 17 s (135 k-points, spin-polarised, light settings) to 25 s (384 k-points) on 16 vCPUs (Intel Xeon), summing to 64 s.", "r²SCAN relaxation, 3 runs (12 atoms): from 23 s (60 k-points, 7 steps) to 39 s (384 k-points, 4 steps) on 16 vCPUs (Intel Xeon), summing to 96 s.", "r²SCAN single point with band energies (12 atoms, 200 k-points, bands at 277 k-points): 34 s on 16 vCPUs (Intel Xeon).", "Together these used 59 vCPU-minutes."]}}